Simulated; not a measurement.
{"formula": "SrFe2C2", "space_group": "I4/mmm", "property": "magnetic moments under pressure", "method": {"name": "r²SCAN, from cells of slightly less and more volume with the shape and atoms relaxed, at 0 K", "program": "dft", "known_error": "In our tests of r²SCAN on three strongly magnetic metals, the net moment's fall with pressure was within 12% of the measured one in two of them, but three times too small in YFe₂, and in 29 crystals whose d ln m/d ln V was 1 or more, another meta-GGA found no magnetic order in half, and typically differed by a factor of two in the rest."}, "notes": ["The remaining notes are on the crystal's structure and ground state.", "r²SCAN puts the magnetic metals Cr, Fe and Co too low in energy beside many of their compounds, so one that has been made can seem unstable, most of all where that element is among its competing phases.", "r²SCAN can give a metal moments that are too large, or that the real one lacks, and can choose the wrong order."], "values": {"log_moment_slope_with_log_volume": 3.29, "hydrostatic_bulk_modulus_GPa": 102}, "structure": {"cell": {"a": 3.527, "c": 10.436}, "sites": [["Sr", "2a", 0, 0, 0], ["Fe", "4d", 0, 0.5, 0.25], ["C", "4e", 0, 0, 0.323]], "relaxed_in": "r²SCAN", "starting_structure": "a calculated one, made by putting other elements into a structure from the Materials Project or the Crystallography Open Database and relaxing it with the learned potential PET-OMat"}, "ground_state": {"method": "r²SCAN", "program": "dft", "energy_above_hull_meV_per_atom": 142, "magnetic_order": "antiferromagnetic"}, "notes_on_the_results": {"notes": ["With 2% less and more volume (steps of 0.02 in ln V), and the shape and atoms relaxed, in the same magnetic order, the pressure changes by +2.14 and −1.96 GPa, which is a bulk modulus of 102 GPa. Each 1% of volume changes a by 0.26% and c by 0.48%.", "The integral of the spin density's size, which is 0.65 μB per atom, changes by −6.66% when squeezed and by +6.48% when stretched, so d ln m/d ln V is 3.29."]}, "run_times": {"this_property": ["r²SCAN relaxation in a fixed cell, 5 runs (5 atoms, 1,600 k-points, spin-polarised): from 11 s (2 steps) to 20 s (3 steps) on 16 vCPUs (AMD EPYC), summing to 79 s."]}}